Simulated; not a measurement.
{"material": "amorphous Al₉₁Si₉ oxide", "family": "amorphous high-κ oxides", "design": {"base": "Al", "second": "Si", "second_percent": 9, "third": null, "third_percent": 0, "fourth": null, "fourth_percent": 0, "nitrogen": 0}, "nominal_atomic_percent": {"Al": 35.76, "O": 60.71, "Si": 3.54}, "method": "One cell of this glass, which learned potentials quenched from the melt and DFT then relaxed. One cell's values scatter about the glass's. Springs kept the hot anions from pairing. So fast a quench leaves more disorder than a real glass has, and the composition may really crystallise or unmix. VASP then calculated the cells in r²SCAN+rVV10 at one k-point, without spin. A cell counts as relaxed if no force is over 0.15 eV/Å. A learned potential proposes how the ions follow a strain or a field, and directions in which it slides are pinned. That can leave one cell's modulus a fifth too high. The moduli are Voigt's averages, an upper bound. Neighbours are counted within 1.32 times the cation's usual distance to its three nearest anions, and their means are over the cations. The mean bond length averages each kind of bond's median. The formation energy is from the elements' crystals and molecules, whose runs had their own cutoff and k-meshes, with no correction. The electrons' responses are plain r²SCAN's. The spectrum is of independent electrons on a finer mesh, with the empty bands raised by HSE06's shift. Tauc's line is fitted where α is 30,000 to 200,000 per cm, and no gap is given where it ends well below the cells' lowest transitions. The index is at 633 nm, from ε∞ in a finite field, with that spectrum's dispersion.", "check_against_measurements": {"summary": "Against measurements on dense films and bulk glasses of oxides and oxynitrides, this method's mean error, and its root-mean-square error in a change, were: density 1% low and 5% (45 cases); Young's modulus 18% low and 21% (29 cases); index 1% high and 3% (34 cases); dielectric constant κ 3% low and 37% (76 cases); Tauc gap 13% low and 23% (31 cases, and 1 with no value). Over amorphous materials of all sorts, they were 1% high and 2% for 50 bond lengths, and 1% high and 13% for 53 coordination numbers. No formation energy or thermal conductivity was compared.", "properties": {"density": {"bar": "met", "least_change_taken_as_resolved": "12%"}, "Young's modulus": {"bar": "missed, with an error in a change of 21% (23% among films), against a bar of 11% and 64% for predicting no change", "least_change_taken_as_resolved": "26%"}, "refractive index": {"bar": "missed, with an error in a change of 4.1% among films, against a bar of 3.5% and 19% for predicting no change", "least_change_taken_as_resolved": "7%"}, "dielectric constant κ": {"bar": "missed, with an error in a change of 37% (45% among films), against a bar of 15% and 90% for predicting no change", "least_change_taken_as_resolved": "57%"}, "Tauc gap": {"bar": "missed, with an error in a change of 23%, against a bar of 9% and 39% for predicting no change", "least_change_taken_as_resolved": "26%"}, "mean bond length": {"bar": "missed, with an error in a change of 2.7% among films, against a bar of 2% and 22% for predicting no change", "least_change_taken_as_resolved": "4%"}, "mean coordination number": {"bar": "missed, with an error in a change of 13% (15% among films), against a bar of 10% and 69% for predicting no change", "least_change_taken_as_resolved": "17%"}}}, "atoms_in_the_cell": {"Al": 36, "O": 60, "Si": 3}, "density_g_per_cm3": 3.073, "youngs_modulus_gpa": 136.541, "mean_coordination": 4.436, "mean_bond_length_angstrom": 1.79, "formation_energy_ev_per_atom": -3.191, "bulk_modulus_gpa": 112.055, "shear_modulus_gpa": 52.641, "failures": [], "structure_from_the_learned_potential": {"cubic_cell_side_angstrom": 10.299, "positions_angstrom": {"Al": [[8.327, 9.762, 2.833], [10.196, 0.957, 8.0], [2.742, 0.433, 7.219], [1.548, 1.892, 4.762], [8.302, 5.297, 7.959], [2.787, 6.432, 0.852], [5.786, 3.802, 3.501], [5.938, 0.26, 7.1], [4.071, 3.519, 0.693], [9.314, 0.424, 0.446], [3.79, 9.368, 1.256], [2.434, 4.814, 6.447], [9.675, 3.775, 0.035], [7.528, 2.718, 8.557], [7.715, 5.338, 1.862], [2.774, 4.394, 3.441], [6.12, 7.339, 2.68], [1.209, 9.739, 2.397], [8.747, 0.441, 5.471], [0.037, 5.256, 2.93], [8.678, 8.645, 8.236], [2.981, 7.104, 3.882], [5.627, 4.686, 6.603], [2.028, 3.052, 8.875], [1.172, 2.48, 1.684], [0.83, 6.081, 8.617], [1.187, 8.755, 9.499], [4.876, 1.387, 9.451], [3.633, 9.546, 4.491], [9.839, 3.542, 5.519], [7.13, 2.498, 1.177], [6.735, 9.726, 0.52], [7.931, 5.452, 4.973], [6.292, 1.002, 4.583], [3.828, 1.75, 2.934], [5.137, 6.508, 10.255]], "O": [[3.25, 8.145, 5.612], [2.486, 0.47, 5.474], [0.651, 8.333, 5.72], [7.785, 6.977, 8.228], [9.238, 4.478, 4.114], [1.176, 3.472, 0.077], [6.068, 6.4, 6.364], [5.482, 2.074, 3.513], [4.329, 0.526, 7.878], [6.707, 8.971, 7.355], [10.0, 1.726, 5.368], [9.044, 9.17, 4.382], [9.796, 9.655, 1.833], [1.581, 1.593, 7.87], [1.274, 3.575, 5.667], [4.383, 4.297, 2.561], [8.772, 4.537, 6.47], [1.66, 4.514, 8.082], [1.155, 3.886, 2.808], [4.119, 7.659, 0.897], [7.319, 6.231, 3.384], [6.461, 1.343, 8.623], [7.632, 0.805, 1.196], [6.432, 4.29, 5.041], [6.929, 8.842, 2.116], [7.883, 3.418, 10.187], [2.775, 5.565, 4.788], [7.835, 0.798, 3.827], [1.843, 6.543, 7.126], [8.682, 6.932, 5.649], [5.482, 2.436, 0.619], [5.147, 10.197, 5.311], [8.094, 9.397, 9.774], [9.243, 10.033, 7.103], [3.651, 2.68, 9.379], [4.653, 7.635, 3.523], [9.392, 5.089, 1.416], [3.922, 5.225, 0.139], [6.468, 6.347, 1.07], [7.12, 3.769, 2.366], [3.041, 2.715, 4.158], [2.072, 9.469, 0.779], [9.633, 5.13, 9.07], [0.204, 0.013, 9.49], [10.271, 6.921, 3.523], [2.207, 8.708, 3.42], [2.989, 2.331, 1.509], [10.224, 7.806, 8.569], [2.327, 6.076, 2.462], [9.213, 2.321, 8.348], [6.781, 4.247, 7.963], [5.035, 10.115, 0.188], [2.118, 9.129, 7.84], [5.22, 7.209, 8.716], [4.006, 0.002, 2.795], [1.688, 6.989, 9.948], [4.031, 4.205, 6.786], [9.818, 2.07, 1.033], [1.264, 1.118, 3.022], [7.153, 1.194, 6.13]], "Si": [[1.96, 8.038, 6.582], [6.316, 7.409, 7.576], [9.759, 7.741, 4.808]]}}, "structure_relaxed_by_dft": {"cubic_cell_side_angstrom": 10.289, "positions_angstrom": {"Al": [[8.313, 9.762, 2.827], [10.183, 0.955, 7.993], [2.737, 0.434, 7.212], [1.546, 1.889, 4.758], [8.295, 5.299, 7.957], [2.779, 6.426, 0.854], [5.784, 3.806, 3.497], [5.93, 0.267, 7.093], [4.058, 3.509, 0.685], [9.301, 0.416, 0.44], [3.787, 9.357, 1.26], [2.432, 4.807, 6.444], [9.667, 3.771, 0.035], [7.517, 2.715, 8.55], [7.713, 5.336, 1.852], [2.77, 4.387, 3.443], [6.116, 7.33, 2.678], [1.202, 9.722, 2.395], [8.739, 0.444, 5.465], [0.047, 5.251, 2.923], [8.668, 8.64, 8.226], [2.983, 7.095, 3.883], [5.621, 4.675, 6.597], [2.018, 3.045, 8.866], [1.169, 2.468, 1.688], [0.826, 6.075, 8.605], [1.187, 8.742, 9.487], [4.868, 1.383, 9.442], [3.633, 9.538, 4.486], [9.83, 3.538, 5.518], [7.121, 2.496, 1.183], [6.726, 9.716, 0.519], [7.928, 5.445, 4.965], [6.289, 1.018, 4.584], [3.831, 1.753, 2.929], [5.129, 6.501, 10.24]], "O": [[3.253, 8.138, 5.606], [2.482, 0.467, 5.469], [0.652, 8.334, 5.709], [7.77, 6.974, 8.221], [9.239, 4.476, 4.111], [1.176, 3.47, 0.08], [6.06, 6.387, 6.351], [5.484, 2.078, 3.5], [4.324, 0.52, 7.872], [6.702, 8.967, 7.339], [9.998, 1.722, 5.366], [9.028, 9.165, 4.378], [9.782, 9.639, 1.831], [1.573, 1.59, 7.864], [1.275, 3.574, 5.663], [4.373, 4.281, 2.56], [8.762, 4.536, 6.467], [1.659, 4.51, 8.078], [1.157, 3.876, 2.804], [4.116, 7.651, 0.894], [7.313, 6.223, 3.38], [6.456, 1.338, 8.618], [7.624, 0.803, 1.206], [6.435, 4.281, 5.037], [6.922, 8.831, 2.112], [7.873, 3.417, 10.181], [2.775, 5.56, 4.79], [7.831, 0.808, 3.828], [1.836, 6.532, 7.112], [8.672, 6.924, 5.644], [5.478, 2.438, 0.611], [5.143, 10.201, 5.31], [8.088, 9.4, 9.761], [9.233, 10.023, 7.095], [3.638, 2.667, 9.365], [4.651, 7.637, 3.521], [9.388, 5.079, 1.415], [3.917, 5.216, 0.143], [6.462, 6.339, 1.065], [7.117, 3.772, 2.364], [3.038, 2.708, 4.154], [2.067, 9.454, 0.777], [9.625, 5.126, 9.064], [0.203, 0.006, 9.476], [10.265, 6.915, 3.515], [2.207, 8.694, 3.414], [2.98, 2.321, 1.508], [10.212, 7.797, 8.55], [2.33, 6.064, 2.465], [9.204, 2.319, 8.352], [6.775, 4.246, 7.959], [5.029, 10.108, 0.194], [2.116, 9.122, 7.833], [5.205, 7.209, 8.702], [4.0, 0.005, 2.794], [1.686, 6.981, 9.936], [4.027, 4.178, 6.772], [9.812, 2.059, 1.026], [1.256, 1.111, 3.022], [7.152, 1.202, 6.132]], "Si": [[1.96, 8.03, 6.573], [6.304, 7.406, 7.559], [9.748, 7.739, 4.8]]}}, "run_times": ["melt and quench on the learned potential PET-MAD-S 1.6 (with VASP's single points, to correct its pressure), 6 runs (99 to 102 atoms): 5,283 to 7,179 s each on 4 vCPUs (AMD EPYC).", "r²SCAN+rVV10 relaxation in VASP, 6 runs (99 to 102 atoms): 193 to 382 s each on 16 vCPUs (AMD EPYC, Intel Xeon).", "r²SCAN response to a field in VASP, 4 runs (99 to 102 atoms): 445 to 896 s each on 16 vCPUs (AMD EPYC).", "r²SCAN+rVV10 force constants in VASP, 4 runs (99 to 102 atoms): 248 to 572 s each on 16 vCPUs (AMD EPYC).", "r²SCAN+rVV10 elastic constants in VASP, 6 runs (99 to 102 atoms): 466 to 923 s each on 16 vCPUs (AMD EPYC, Intel Xeon).", "HSE06 levels in VASP, 4 runs (99 to 102 atoms): 70 to 307 s each on 16 vCPUs (AMD EPYC, Intel Xeon).", "r²SCAN optical spectrum in VASP, 4 runs (99 to 102 atoms): 223 to 853 s each on 16 vCPUs (AMD EPYC, Intel Xeon)."]}